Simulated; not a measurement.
{"material": "amorphous Lu₀.₆Y₀.₄O₁.₅ on GaN", "family": "amorphous insulators on GaN and silicon carbide", "design": {"channel": "GaN", "host": "Lu", "guest": "Y", "share": 0.4, "nitrogen": 0}, "what": "one periodic stack of partly crystallised Lu₀.₆Y₀.₄O₁.₅ and GaN(0001), with two interfaces", "formula": "Ga120Lu24Y16H18N120O69", "method": "Quenched from the melt with the learned potential PET-MAD, and partly relaxed in r²SCAN with the channel's inner planes held. The barriers use this stack's line-up, HSE06 edges for the channel, and dielectric-dependent PBE0 edges for the vibrating glass. The channel is two mirrored halves, whose backs are capped with hydrogen and face each other across a gap.", "check_against_measurements": {"summary": "Barriers for holes were compared with 18 photoemission values from three groups, mostly of simple oxides on GaN. A change of insulator within one group's values was 0.63 eV off, against 1.03 eV for predicting no change, but among the metal oxides alone it was hardly better than predicting no change. Barriers for electrons failed the same check (1.6 eV off, no better than no change), and oxynitrides, the interface's own dipole and the other properties are unchecked.", "properties": {"barrier for holes": {"bar": "missed, with an error in a change of 0.63 eV, where 0.5 was allowed and predicting no change gives 1.03", "least_change_taken_as_resolved": "0.65 eV"}}, "failed": {"barrier for electrons": "an error in a change of 1.63 eV, against a bar of 0.50 and 1.60 for predicting no change"}}, "known_limit": "Against 12 measured cases on GaN and SiC, ten of this method's conduction edges were within about 0.8 eV, as often high as low. MgO's was about 3 eV too low, and that of an oxide of Al and Ti 1.5 eV too high. So a change in the barrier for electrons between insulators was no better than predicting none.", "caveats": ["By our own rule, a cell is partly crystallised if its cations' strongest Bragg peak is over half a perfect crystal's. Glassy ones have 0.15 to 0.4 of it, and some lie between.", "The hybrid's gaps of these glasses can miss those of real films by about 2 eV either way. Silica's is 9.9 eV against a measured 8.9 (Afanas'ev and Stesmans, 2000), and MgO's barriers on GaN are 2.3 eV for holes and 0.1 for electrons, against a measured 1.2 and 2.8 (Supardan and colleagues, 2019)."], "caution": "Some of these results are doubtful; see the notes after them.", "quench_ps": 13.8, "partly_crystallised": true, "strongest_bragg_peak_of_the_cations": 0.503, "barriers_ev": {"electrons": 0.91, "holes": 1.619}, "r2scan_gap_at_one_k_point_ev": 2.339, "largest_force_left_ev_angstrom": 0.024, "structure_from_learned_potential": {"lattice_angstrom": [[9.567, 5.524, 0.0], [-9.567, 5.524, 0.0], [0.0, 0.0, 45.28]], "sites_fractional": [["Ga", 0.9912, 0.5086, 0.6198], ["Ga", 0.1634, 0.8329, 0.6186], ["Ga", 0.9994, 0.9963, 0.6204], ["Ga", 0.1645, 0.3341, 0.6211], ["Ga", 0.3182, 0.6597, 0.6185], ["Ga", 0.3343, 0.17, 0.6196], ["Ga", 0.4959, 0.5024, 0.6194], ["Ga", 0.6641, 0.8327, 0.619], ["Ga", 0.5017, 0.9976, 0.6202], ["Ga", 0.6655, 0.3333, 0.6194], ["Ga", 0.8211, 0.6636, 0.6171], ["Ga", 0.8373, 0.1656, 0.6202], ["N", 0.1592, 0.6673, 0.604], ["N", 0.3344, 0.0019, 0.6064], ["N", 0.1648, 0.1666, 0.6065], ["N", 0.3275, 0.4971, 0.6051], ["N", 0.4926, 0.8281, 0.6059], ["N", 0.4987, 0.3356, 0.6057], ["N", 0.6574, 0.6664, 0.6037], ["N", 0.8338, 0.9984, 0.6055], ["N", 0.6681, 0.1652, 0.6061], ["N", 0.8255, 0.4988, 0.6041], ["N", 0.9957, 0.8309, 0.605], ["N", 0.9988, 0.3394, 0.6071], ["Ga", 0.1656, 0.6665, 0.5616], ["Ga", 0.3339, 0.0004, 0.5627], ["Ga", 0.1663, 0.1669, 0.5628], ["Ga", 0.3326, 0.4993, 0.5623], ["Ga", 0.499, 0.8326, 0.5626], ["Ga", 0.5002, 0.334, 0.5625], ["Ga", 0.6651, 0.6666, 0.5615], ["Ga", 0.8336, 0.9998, 0.5624], ["Ga", 0.6671, 0.1664, 0.5627], ["Ga", 0.8326, 0.4996, 0.5617], ["Ga", 0.9996, 0.8334, 0.5621], ["Ga", 0.0002, 0.3345, 0.5632], ["N", 0.0, 0.5, 0.5482], ["N", 0.1667, 0.8333, 0.5482], ["N", 0.0, 0.0, 0.5482], ["N", 0.1667, 0.3333, 0.5482], ["N", 0.3333, 0.6667, 0.5482], ["N", 0.3333, 0.1667, 0.5482], ["N", 0.5, 0.5, 0.5482], ["N", 0.6667, 0.8333, 0.5482], ["N", 0.5, 0.0, 0.5482], ["N", 0.6667, 0.3333, 0.5482], ["N", 0.8333, 0.6667, 0.5482], ["N", 0.8333, 0.1667, 0.5482], ["Ga", 0.0, 0.5, 0.5049], ["Ga", 0.1667, 0.8333, 0.5049], ["Ga", 0.0, 0.0, 0.5049], ["Ga", 0.1667, 0.3333, 0.5049], ["Ga", 0.3333, 0.6667, 0.5049], ["Ga", 0.3333, 0.1667, 0.5049], ["Ga", 0.5, 0.5, 0.5049], ["Ga", 0.6667, 0.8333, 0.5049], ["Ga", 0.5, 0.0, 0.5049], ["Ga", 0.6667, 0.3333, 0.5049], ["Ga", 0.8333, 0.6667, 0.5049], ["Ga", 0.8333, 0.1667, 0.5049], ["N", 0.1667, 0.6667, 0.4908], ["N", 0.3333, 1.0, 0.4908], ["N", 0.1667, 0.1667, 0.4908], ["N", 0.3333, 0.5, 0.4908], ["N", 0.5, 0.8333, 0.4908], ["N", 0.5, 0.3333, 0.4908], ["N", 0.6667, 0.6667, 0.4908], ["N", 0.8333, 1.0, 0.4908], ["N", 0.6667, 0.1667, 0.4908], ["N", 0.8333, 0.5, 0.4908], ["N", 0.0, 0.8333, 0.4908], ["N", 1.0, 0.3333, 0.4908], ["Ga", 0.1667, 0.6667, 0.4476], ["Ga", 0.3333, 1.0, 0.4476], ["Ga", 0.1667, 0.1667, 0.4476], ["Ga", 0.3333, 0.5, 0.4476], ["Ga", 0.5, 0.8333, 0.4476], ["Ga", 0.5, 0.3333, 0.4476], ["Ga", 0.6667, 0.6667, 0.4476], ["Ga", 0.8333, 1.0, 0.4476], ["Ga", 0.6667, 0.1667, 0.4476], ["Ga", 0.8333, 0.5, 0.4476], ["Ga", 0.0, 0.8333, 0.4476], ["Ga", 1.0, 0.3333, 0.4476], ["N", 0.0, 0.5, 0.4334], ["N", 0.1667, 0.8333, 0.4334], ["N", 0.0, 0.0, 0.4334], ["N", 0.1667, 0.3333, 0.4334], ["N", 0.3333, 0.6667, 0.4334], ["N", 0.3333, 0.1667, 0.4334], ["N", 0.5, 0.5, 0.4334], ["N", 0.6667, 0.8333, 0.4334], ["N", 0.5, 0.0, 0.4334], ["N", 0.6667, 0.3333, 0.4334], ["N", 0.8333, 0.6667, 0.4334], ["N", 0.8333, 0.1667, 0.4334], ["Ga", 0.0, 0.5, 0.3902], ["Ga", 0.1667, 0.8333, 0.3902], ["Ga", 0.0, 0.0, 0.3902], ["Ga", 0.1667, 0.3333, 0.3902], ["Ga", 0.3333, 0.6667, 0.3902], ["Ga", 0.3333, 0.1667, 0.3902], ["Ga", 0.5, 0.5, 0.3902], ["Ga", 0.6667, 0.8333, 0.3902], ["Ga", 0.5, 0.0, 0.3902], ["Ga", 0.6667, 0.3333, 0.3902], ["Ga", 0.8333, 0.6667, 0.3902], ["Ga", 0.8333, 0.1667, 0.3902], ["N", 0.1667, 0.6667, 0.3761], ["N", 0.3333, 1.0, 0.3761], ["N", 0.1667, 0.1667, 0.3761], ["N", 0.3333, 0.5, 0.3761], ["N", 0.5, 0.8333, 0.3761], ["N", 0.5, 0.3333, 0.3761], ["N", 0.6667, 0.6667, 0.3761], ["N", 0.8333, 1.0, 0.3761], ["N", 0.6667, 0.1667, 0.3761], ["N", 0.8333, 0.5, 0.3761], ["N", 0.0, 0.8333, 0.3761], ["N", 1.0, 0.3333, 0.3761], ["H", 0.3333, 1.0, 0.3536], ["H", 0.1667, 0.1667, 0.3536], ["H", 0.3333, 0.5, 0.3536], ["H", 0.5, 0.8333, 0.3536], ["H", 0.6667, 0.6667, 0.3536], ["H", 0.6667, 0.1667, 0.3536], ["H", 0.8333, 0.5, 0.3536], ["H", 0.0, 0.8333, 0.3536], ["H", 1.0, 0.3333, 0.3536], ["Ga", 0.0055, 0.5031, 0.0007], ["Ga", 0.1723, 0.8384, 0.001], ["Ga", 0.0074, 0.0042, 0.0012], ["Ga", 0.1697, 0.3331, 0.9999], ["Ga", 0.3391, 0.6656, 0.9999], ["Ga", 0.3434, 0.1737, 0.9998], ["Ga", 0.5061, 0.5017, 0.001], ["Ga", 0.6719, 0.8353, 0.0008], ["Ga", 0.501, 0.9991, 0.0001], ["Ga", 0.6718, 0.3381, 0.0001], ["Ga", 0.8407, 0.6707, 0.0015], ["Ga", 0.8346, 0.1689, 0.9996], ["N", 0.173, 0.6698, 0.0138], ["N", 0.3384, 0.0035, 0.0147], ["N", 0.1735, 0.1703, 0.0146], ["N", 0.3367, 0.4998, 0.0143], ["N", 0.5038, 0.8331, 0.0142], ["N", 0.5073, 0.3377, 0.015], ["N", 0.6724, 0.6702, 0.0148], ["N", 0.838, 0.0036, 0.0138], ["N", 0.6683, 0.1677, 0.0139], ["N", 0.8397, 0.5029, 0.0148], ["N", 0.0058, 0.8372, 0.015], ["N", 0.0021, 0.3344, 0.0139], ["Ga", 0.1677, 0.6672, 0.0572], ["Ga", 0.3342, 0.0009, 0.0574], ["Ga", 0.1681, 0.1675, 0.0574], ["Ga", 0.3336, 0.4999, 0.0573], ["Ga", 0.5004, 0.8333, 0.0573], ["Ga", 0.5009, 0.3336, 0.0576], ["Ga", 0.6672, 0.6671, 0.0576], ["Ga", 0.834, 0.0007, 0.0572], ["Ga", 0.6668, 0.1668, 0.057], ["Ga", 0.8339, 0.5, 0.0576], ["Ga", 0.0008, 0.8339, 0.0578], ["Ga", 0.0002, 0.3332, 0.0571], ["N", 0.0, 0.5, 0.0715], ["N", 0.1667, 0.8333, 0.0715], ["N", 0.0, 0.0, 0.0715], ["N", 0.1667, 0.3333, 0.0715], ["N", 0.3333, 0.6667, 0.0715], ["N", 0.3333, 0.1667, 0.0715], ["N", 0.5, 0.5, 0.0715], ["N", 0.6667, 0.8333, 0.0715], ["N", 0.5, 0.0, 0.0715], ["N", 0.6667, 0.3333, 0.0715], ["N", 0.8333, 0.6667, 0.0715], ["N", 0.8333, 0.1667, 0.0715], ["Ga", 0.0, 0.5, 0.1147], ["Ga", 0.1667, 0.8333, 0.1147], ["Ga", 0.0, 0.0, 0.1147], ["Ga", 0.1667, 0.3333, 0.1147], ["Ga", 0.3333, 0.6667, 0.1147], ["Ga", 0.3333, 0.1667, 0.1147], ["Ga", 0.5, 0.5, 0.1147], ["Ga", 0.6667, 0.8333, 0.1147], ["Ga", 0.5, 0.0, 0.1147], ["Ga", 0.6667, 0.3333, 0.1147], ["Ga", 0.8333, 0.6667, 0.1147], ["Ga", 0.8333, 0.1667, 0.1147], ["N", 0.1667, 0.6667, 0.1289], ["N", 0.3333, 1.0, 0.1289], ["N", 0.1667, 0.1667, 0.1289], ["N", 0.3333, 0.5, 0.1289], ["N", 0.5, 0.8333, 0.1289], ["N", 0.5, 0.3333, 0.1289], ["N", 0.6667, 0.6667, 0.1289], ["N", 0.8333, 1.0, 0.1289], ["N", 0.6667, 0.1667, 0.1289], ["N", 0.8333, 0.5, 0.1289], ["N", 0.0, 0.8333, 0.1289], ["N", 1.0, 0.3333, 0.1289], ["Ga", 0.1667, 0.6667, 0.1721], ["Ga", 0.3333, 1.0, 0.1721], ["Ga", 0.1667, 0.1667, 0.1721], ["Ga", 0.3333, 0.5, 0.1721], ["Ga", 0.5, 0.8333, 0.1721], ["Ga", 0.5, 0.3333, 0.1721], ["Ga", 0.6667, 0.6667, 0.1721], ["Ga", 0.8333, 1.0, 0.1721], ["Ga", 0.6667, 0.1667, 0.1721], ["Ga", 0.8333, 0.5, 0.1721], ["Ga", 0.0, 0.8333, 0.1721], ["Ga", 1.0, 0.3333, 0.1721], ["N", 0.0, 0.5, 0.1862], ["N", 0.1667, 0.8333, 0.1862], ["N", 0.0, 0.0, 0.1862], ["N", 0.1667, 0.3333, 0.1862], ["N", 0.3333, 0.6667, 0.1862], ["N", 0.3333, 0.1667, 0.1862], ["N", 0.5, 0.5, 0.1862], ["N", 0.6667, 0.8333, 0.1862], ["N", 0.5, 0.0, 0.1862], ["N", 0.6667, 0.3333, 0.1862], ["N", 0.8333, 0.6667, 0.1862], ["N", 0.8333, 0.1667, 0.1862], ["Ga", 0.0, 0.5, 0.2294], ["Ga", 0.1667, 0.8333, 0.2294], ["Ga", 0.0, 0.0, 0.2294], ["Ga", 0.1667, 0.3333, 0.2294], ["Ga", 0.3333, 0.6667, 0.2294], ["Ga", 0.3333, 0.1667, 0.2294], ["Ga", 0.5, 0.5, 0.2294], ["Ga", 0.6667, 0.8333, 0.2294], ["Ga", 0.5, 0.0, 0.2294], ["Ga", 0.6667, 0.3333, 0.2294], ["Ga", 0.8333, 0.6667, 0.2294], ["Ga", 0.8333, 0.1667, 0.2294], ["N", 0.1667, 0.6667, 0.2436], ["N", 0.3333, 1.0, 0.2436], ["N", 0.1667, 0.1667, 0.2436], ["N", 0.3333, 0.5, 0.2436], ["N", 0.5, 0.8333, 0.2436], ["N", 0.5, 0.3333, 0.2436], ["N", 0.6667, 0.6667, 0.2436], ["N", 0.8333, 1.0, 0.2436], ["N", 0.6667, 0.1667, 0.2436], ["N", 0.8333, 0.5, 0.2436], ["N", 0.0, 0.8333, 0.2436], ["N", 1.0, 0.3333, 0.2436], ["H", 0.3333, 1.0, 0.2661], ["H", 0.1667, 0.1667, 0.2661], ["H", 0.3333, 0.5, 0.2661], ["H", 0.5, 0.8333, 0.2661], ["H", 0.6667, 0.6667, 0.2661], ["H", 0.6667, 0.1667, 0.2661], ["H", 0.8333, 0.5, 0.2661], ["H", 0.0, 0.8333, 0.2661], ["H", 1.0, 0.3333, 0.2661], ["O", 0.8503, 0.1523, 0.6609], ["Y", 0.3691, 0.1615, 0.7493], ["O", 0.1549, 0.3271, 0.6624], ["Lu", 0.5343, 0.3777, 0.6861], ["O", 0.9325, 0.0579, 0.779], ["Lu", 0.6935, 0.6804, 0.7402], ["O", 0.5417, 0.594, 0.8335], ["O", 0.3697, 0.799, 0.8385], ["O", 0.6939, 0.3477, 0.9599], ["O", 0.0376, 0.6622, 0.9018], ["O", 0.9915, 0.1664, 0.8376], ["O", 0.6013, 0.829, 0.7863], ["Y", 0.1001, 0.5756, 0.7604], ["O", 0.5182, 0.5135, 0.9608], ["O", 0.4841, 0.5077, 0.6605], ["O", 0.8497, 0.7803, 0.8406], ["Y", 0.9102, 0.6681, 0.8056], ["Y", 0.3344, 0.9974, 0.6824], ["O", 0.5231, 0.6622, 0.9076], ["O", 0.094, 0.3633, 0.7652], ["O", 0.1621, 0.9861, 0.8919], ["Y", 0.1933, 0.6519, 0.8666], ["O", 0.2776, 0.6276, 0.6584], ["O", 0.6771, 0.9033, 0.8508], ["O", 0.4076, 0.0578, 0.8362], ["Y", 0.8531, 0.5187, 0.9323], ["O", 0.1775, 0.492, 0.904], ["O", 0.6429, 0.3814, 0.8323], ["Lu", 0.1915, 0.696, 0.9356], ["O", 0.8468, 0.6707, 0.9612], ["O", 0.3022, 0.7237, 0.7781], ["O", 0.1969, 0.5609, 0.7192], ["O", 0.9778, 0.5395, 0.6601], ["Y", 0.4044, 0.6541, 0.8105], ["Lu", 0.479, 0.4033, 0.813], ["Y", 0.6946, 0.1744, 0.6849], ["O", 0.358, 0.1816, 0.96], ["O", 0.0208, 0.0111, 0.9604], ["Y", 0.165, 0.3281, 0.8677], ["O", 0.3644, 0.46, 0.7838], ["Lu", 0.8333, 0.9683, 0.6866], ["Y", 0.3466, 0.4596, 0.9309], ["O", 0.0092, 0.9893, 0.6616], ["O", 0.506, 0.9865, 0.9596], ["O", 0.6942, 0.1715, 0.8486], ["O", 0.7902, 0.6613, 0.6564], ["Y", 0.4678, 0.679, 0.6794], ["O", 0.2001, 0.0044, 0.718], ["Lu", 0.6376, 0.1667, 0.9346], ["Y", 0.8618, 0.0066, 0.9327], ["Lu", 0.0249, 0.9475, 0.7521], ["O", 0.8232, 0.7676, 0.7779], ["O", 0.5277, 0.1829, 0.714], ["Y", 0.3349, 0.1557, 0.8701], ["O", 0.8785, 0.3364, 0.7163], ["O", 0.4271, 0.0213, 0.7759], ["O", 0.8335, 0.8341, 0.9033], ["Lu", 0.9874, 0.8002, 0.8774], ["O", 0.6663, 0.0087, 0.9061], ["O", 0.0218, 0.5156, 0.9589], ["O", 0.0859, 0.79, 0.7756], ["O", 0.313, 0.309, 0.8969], ["Lu", 0.5946, 0.1862, 0.8075], ["O", 0.7116, 0.1609, 0.7712], ["O", 0.1963, 0.1097, 0.7783], ["O", 0.6598, 0.3248, 0.6599], ["O", 0.7067, 0.0148, 0.7189], ["Lu", 0.7911, 0.9017, 0.8089], ["O", 0.3445, 0.6627, 0.9584], ["Lu", 0.3084, 0.4668, 0.7403], ["O", 0.7218, 0.544, 0.8971], ["O", 0.1803, 0.8495, 0.96], ["Lu", 0.128, 0.2373, 0.7989], ["Lu", 0.269, 0.8743, 0.8053], ["O", 0.519, 0.169, 0.8944], ["Lu", 0.5047, 0.97, 0.8669], ["O", 0.0053, 0.1117, 0.7187], ["Lu", 0.168, 0.1712, 0.6873], ["Lu", 0.6906, 0.3467, 0.8743], ["Lu", 0.1943, 0.0259, 0.9388], ["Lu", 0.8247, 0.1062, 0.8672], ["O", 0.3437, 0.319, 0.7177], ["O", 0.832, 0.1689, 0.9581], ["O", 0.3515, 0.8141, 0.9006], ["Y", 0.9578, 0.7245, 0.6812], ["O", 0.5095, 0.9967, 0.6616], ["O", 0.8257, 0.3313, 0.9067], ["O", 0.4993, 0.6591, 0.7265], ["O", 0.5471, 0.3156, 0.777], ["Y", 0.5483, 0.9362, 0.7554], ["Lu", 0.0793, 0.453, 0.6821], ["Lu", 0.0069, 0.339, 0.9325], ["O", 0.1613, 0.8375, 0.6594], ["O", 0.3441, 0.1783, 0.6616], ["Lu", 0.6853, 0.6646, 0.9356], ["O", 0.2879, 0.269, 0.835], ["O", 0.9844, 0.1823, 0.9012], ["Y", 0.727, 0.3614, 0.7465], ["O", 0.0836, 0.7407, 0.8394], ["O", 0.6572, 0.8342, 0.6599], ["O", 0.1645, 0.3381, 0.9594], ["O", 0.8666, 0.8173, 0.7155], ["Lu", 0.5105, 0.8292, 0.9319], ["O", 0.2075, 0.5011, 0.8381], ["Lu", 0.6616, 0.712, 0.869], ["O", 0.6836, 0.5046, 0.7208], ["O", 0.8863, 0.4958, 0.7774], ["O", 0.6822, 0.8368, 0.9589], ["Lu", 0.8979, 0.1852, 0.7464]]}, "structure_after_r2scan": {"lattice_angstrom": [[9.567, 5.524, 0.0], [-9.567, 5.524, 0.0], [0.0, 0.0, 45.28]], "sites_fractional": [["Ga", 0.9941, 0.5023, 0.6209], ["Ga", 0.1564, 0.8267, 0.6187], ["Ga", 0.9997, 0.9977, 0.6195], ["Ga", 0.167, 0.3353, 0.6203], ["Ga", 0.3245, 0.6661, 0.6191], ["Ga", 0.3333, 0.1665, 0.6195], ["Ga", 0.4968, 0.499, 0.6192], ["Ga", 0.6646, 0.833, 0.6185], ["Ga", 0.4983, 0.995, 0.6194], ["Ga", 0.6664, 0.3314, 0.6205], ["Ga", 0.8245, 0.6649, 0.6177], ["Ga", 0.8357, 0.1653, 0.6202], ["N", 0.1589, 0.6639, 0.6047], ["N", 0.3293, 0.9965, 0.6065], ["N", 0.1669, 0.1674, 0.606], ["N", 0.3306, 0.5001, 0.6054], ["N", 0.4965, 0.8306, 0.6048], ["N", 0.4994, 0.3323, 0.6059], ["N", 0.6594, 0.6652, 0.6042], ["N", 0.8336, 0.9993, 0.6054], ["N", 0.6665, 0.1639, 0.6062], ["N", 0.8282, 0.498, 0.6052], ["N", 0.9946, 0.8313, 0.6044], ["N", 0.9993, 0.336, 0.6066], ["Ga", 0.1654, 0.6659, 0.5621], ["Ga", 0.3329, 0.9994, 0.5627], ["Ga", 0.1668, 0.1671, 0.5627], ["Ga", 0.333, 0.5, 0.5625], ["Ga", 0.4995, 0.8329, 0.5622], ["Ga", 0.5004, 0.3335, 0.5626], ["Ga", 0.6655, 0.6665, 0.5618], ["Ga", 0.8335, 0.0001, 0.5624], ["Ga", 0.667, 0.1665, 0.5628], ["Ga", 0.833, 0.4995, 0.5624], ["Ga", 0.9994, 0.8333, 0.5619], ["Ga", 0.0002, 0.3342, 0.5631], ["N", 0.0, 0.5, 0.5482], ["N", 0.1667, 0.8333, 0.5482], ["N", 0.0, 0.0, 0.5482], ["N", 0.1667, 0.3333, 0.5482], ["N", 0.3333, 0.6667, 0.5482], ["N", 0.3333, 0.1667, 0.5482], ["N", 0.5, 0.5, 0.5482], ["N", 0.6667, 0.8333, 0.5482], ["N", 0.5, 0.0, 0.5482], ["N", 0.6667, 0.3333, 0.5482], ["N", 0.8333, 0.6667, 0.5482], ["N", 0.8333, 0.1667, 0.5482], ["Ga", 0.0, 0.5, 0.5049], ["Ga", 0.1667, 0.8333, 0.5049], ["Ga", 0.0, 0.0, 0.5049], ["Ga", 0.1667, 0.3333, 0.5049], ["Ga", 0.3333, 0.6667, 0.5049], ["Ga", 0.3333, 0.1667, 0.5049], ["Ga", 0.5, 0.5, 0.5049], ["Ga", 0.6667, 0.8333, 0.5049], ["Ga", 0.5, 0.0, 0.5049], ["Ga", 0.6667, 0.3333, 0.5049], ["Ga", 0.8333, 0.6667, 0.5049], ["Ga", 0.8333, 0.1667, 0.5049], ["N", 0.1667, 0.6667, 0.4908], ["N", 0.3333, 1.0, 0.4908], ["N", 0.1667, 0.1667, 0.4908], ["N", 0.3333, 0.5, 0.4908], ["N", 0.5, 0.8333, 0.4908], ["N", 0.5, 0.3333, 0.4908], ["N", 0.6667, 0.6667, 0.4908], ["N", 0.8333, 1.0, 0.4908], ["N", 0.6667, 0.1667, 0.4908], ["N", 0.8333, 0.5, 0.4908], ["N", 0.0, 0.8333, 0.4908], ["N", 1.0, 0.3333, 0.4908], ["Ga", 0.1667, 0.6667, 0.4476], ["Ga", 0.3333, 1.0, 0.4476], ["Ga", 0.1667, 0.1667, 0.4476], ["Ga", 0.3333, 0.5, 0.4476], ["Ga", 0.5, 0.8333, 0.4476], ["Ga", 0.5, 0.3333, 0.4476], ["Ga", 0.6667, 0.6667, 0.4476], ["Ga", 0.8333, 1.0, 0.4476], ["Ga", 0.6667, 0.1667, 0.4476], ["Ga", 0.8333, 0.5, 0.4476], ["Ga", 0.0, 0.8333, 0.4476], ["Ga", 1.0, 0.3333, 0.4476], ["N", 0.0, 0.5, 0.4334], ["N", 0.1667, 0.8333, 0.4334], ["N", 0.0, 0.0, 0.4334], ["N", 0.1667, 0.3333, 0.4334], ["N", 0.3333, 0.6667, 0.4334], ["N", 0.3333, 0.1667, 0.4334], ["N", 0.5, 0.5, 0.4334], ["N", 0.6667, 0.8333, 0.4334], ["N", 0.5, 0.0, 0.4334], ["N", 0.6667, 0.3333, 0.4334], ["N", 0.8333, 0.6667, 0.4334], ["N", 0.8333, 0.1667, 0.4334], ["Ga", 0.0, 0.5, 0.3902], ["Ga", 0.1667, 0.8333, 0.3902], ["Ga", 0.0, 0.0, 0.3902], ["Ga", 0.1667, 0.3333, 0.3902], ["Ga", 0.3333, 0.6667, 0.3902], ["Ga", 0.3333, 0.1667, 0.3902], ["Ga", 0.5, 0.5, 0.3902], ["Ga", 0.6667, 0.8333, 0.3902], ["Ga", 0.5, 0.0, 0.3902], ["Ga", 0.6667, 0.3333, 0.3902], ["Ga", 0.8333, 0.6667, 0.3902], ["Ga", 0.8333, 0.1667, 0.3902], ["N", 0.1667, 0.6667, 0.3761], ["N", 0.3333, 1.0, 0.3761], ["N", 0.1667, 0.1667, 0.3761], ["N", 0.3333, 0.5, 0.3761], ["N", 0.5, 0.8333, 0.3761], ["N", 0.5, 0.3333, 0.3761], ["N", 0.6667, 0.6667, 0.3761], ["N", 0.8333, 1.0, 0.3761], ["N", 0.6667, 0.1667, 0.3761], ["N", 0.8333, 0.5, 0.3761], ["N", 0.0, 0.8333, 0.3761], ["N", 1.0, 0.3333, 0.3761], ["H", 0.3333, 1.0, 0.3536], ["H", 0.1667, 0.1667, 0.3536], ["H", 0.3333, 0.5, 0.3536], ["H", 0.5, 0.8333, 0.3536], ["H", 0.6667, 0.6667, 0.3536], ["H", 0.6667, 0.1667, 0.3536], ["H", 0.8333, 0.5, 0.3536], ["H", 0.0, 0.8333, 0.3536], ["H", 1.0, 0.3333, 0.3536], ["Ga", 0.0047, 0.5024, 0.0003], ["Ga", 0.1713, 0.8429, 0.0003], ["Ga", 0.005, 0.0034, 0.0009], ["Ga", 0.1677, 0.3317, 0.0002], ["Ga", 0.3356, 0.6644, 0.9998], ["Ga", 0.341, 0.1752, 0.9996], ["Ga", 0.505, 0.5008, 0.0016], ["Ga", 0.6696, 0.833, 0.0009], ["Ga", 0.4995, 0.9965, 0.9995], ["Ga", 0.6687, 0.3341, 0.9998], ["Ga", 0.8395, 0.6686, 0.0013], ["Ga", 0.8332, 0.1677, 0.9991], ["N", 0.1708, 0.672, 0.0133], ["N", 0.3389, 0.0057, 0.0141], ["N", 0.1706, 0.1686, 0.0148], ["N", 0.335, 0.4992, 0.0143], ["N", 0.5019, 0.8312, 0.0141], ["N", 0.5065, 0.3366, 0.0151], ["N", 0.6722, 0.6692, 0.0148], ["N", 0.8357, 0.0023, 0.0136], ["N", 0.6667, 0.165, 0.0136], ["N", 0.8375, 0.5, 0.0143], ["N", 0.0035, 0.8366, 0.0148], ["N", 0.0006, 0.3337, 0.0137], ["Ga", 0.1673, 0.6677, 0.0569], ["Ga", 0.3345, 0.0013, 0.0571], ["Ga", 0.1676, 0.1672, 0.0574], ["Ga", 0.3333, 0.4998, 0.0573], ["Ga", 0.5001, 0.8332, 0.0572], ["Ga", 0.5008, 0.3333, 0.0576], ["Ga", 0.6674, 0.6671, 0.0577], ["Ga", 0.8337, 0.0007, 0.0571], ["Ga", 0.6665, 0.1663, 0.0568], ["Ga", 0.8336, 0.4995, 0.0573], ["Ga", 0.0006, 0.8339, 0.0576], ["Ga", 0.9998, 0.3331, 0.0571], ["N", 0.0, 0.5, 0.0715], ["N", 0.1667, 0.8333, 0.0715], ["N", 0.0, 0.0, 0.0715], ["N", 0.1667, 0.3333, 0.0715], ["N", 0.3333, 0.6667, 0.0715], ["N", 0.3333, 0.1667, 0.0715], ["N", 0.5, 0.5, 0.0715], ["N", 0.6667, 0.8333, 0.0715], ["N", 0.5, 0.0, 0.0715], ["N", 0.6667, 0.3333, 0.0715], ["N", 0.8333, 0.6667, 0.0715], ["N", 0.8333, 0.1667, 0.0715], ["Ga", 0.0, 0.5, 0.1147], ["Ga", 0.1667, 0.8333, 0.1147], ["Ga", 0.0, 0.0, 0.1147], ["Ga", 0.1667, 0.3333, 0.1147], ["Ga", 0.3333, 0.6667, 0.1147], ["Ga", 0.3333, 0.1667, 0.1147], ["Ga", 0.5, 0.5, 0.1147], ["Ga", 0.6667, 0.8333, 0.1147], ["Ga", 0.5, 0.0, 0.1147], ["Ga", 0.6667, 0.3333, 0.1147], ["Ga", 0.8333, 0.6667, 0.1147], ["Ga", 0.8333, 0.1667, 0.1147], ["N", 0.1667, 0.6667, 0.1289], ["N", 0.3333, 1.0, 0.1289], ["N", 0.1667, 0.1667, 0.1289], ["N", 0.3333, 0.5, 0.1289], ["N", 0.5, 0.8333, 0.1289], ["N", 0.5, 0.3333, 0.1289], ["N", 0.6667, 0.6667, 0.1289], ["N", 0.8333, 1.0, 0.1289], ["N", 0.6667, 0.1667, 0.1289], ["N", 0.8333, 0.5, 0.1289], ["N", 0.0, 0.8333, 0.1289], ["N", 1.0, 0.3333, 0.1289], ["Ga", 0.1667, 0.6667, 0.1721], ["Ga", 0.3333, 1.0, 0.1721], ["Ga", 0.1667, 0.1667, 0.1721], ["Ga", 0.3333, 0.5, 0.1721], ["Ga", 0.5, 0.8333, 0.1721], ["Ga", 0.5, 0.3333, 0.1721], ["Ga", 0.6667, 0.6667, 0.1721], ["Ga", 0.8333, 1.0, 0.1721], ["Ga", 0.6667, 0.1667, 0.1721], ["Ga", 0.8333, 0.5, 0.1721], ["Ga", 0.0, 0.8333, 0.1721], ["Ga", 1.0, 0.3333, 0.1721], ["N", 0.0, 0.5, 0.1862], ["N", 0.1667, 0.8333, 0.1862], ["N", 0.0, 0.0, 0.1862], ["N", 0.1667, 0.3333, 0.1862], ["N", 0.3333, 0.6667, 0.1862], ["N", 0.3333, 0.1667, 0.1862], ["N", 0.5, 0.5, 0.1862], ["N", 0.6667, 0.8333, 0.1862], ["N", 0.5, 0.0, 0.1862], ["N", 0.6667, 0.3333, 0.1862], ["N", 0.8333, 0.6667, 0.1862], ["N", 0.8333, 0.1667, 0.1862], ["Ga", 0.0, 0.5, 0.2294], ["Ga", 0.1667, 0.8333, 0.2294], ["Ga", 0.0, 0.0, 0.2294], ["Ga", 0.1667, 0.3333, 0.2294], ["Ga", 0.3333, 0.6667, 0.2294], ["Ga", 0.3333, 0.1667, 0.2294], ["Ga", 0.5, 0.5, 0.2294], ["Ga", 0.6667, 0.8333, 0.2294], ["Ga", 0.5, 0.0, 0.2294], ["Ga", 0.6667, 0.3333, 0.2294], ["Ga", 0.8333, 0.6667, 0.2294], ["Ga", 0.8333, 0.1667, 0.2294], ["N", 0.1667, 0.6667, 0.2436], ["N", 0.3333, 1.0, 0.2436], ["N", 0.1667, 0.1667, 0.2436], ["N", 0.3333, 0.5, 0.2436], ["N", 0.5, 0.8333, 0.2436], ["N", 0.5, 0.3333, 0.2436], ["N", 0.6667, 0.6667, 0.2436], ["N", 0.8333, 1.0, 0.2436], ["N", 0.6667, 0.1667, 0.2436], ["N", 0.8333, 0.5, 0.2436], ["N", 0.0, 0.8333, 0.2436], ["N", 1.0, 0.3333, 0.2436], ["H", 0.3333, 1.0, 0.2661], ["H", 0.1667, 0.1667, 0.2661], ["H", 0.3333, 0.5, 0.2661], ["H", 0.5, 0.8333, 0.2661], ["H", 0.6667, 0.6667, 0.2661], ["H", 0.6667, 0.1667, 0.2661], ["H", 0.8333, 0.5, 0.2661], ["H", 0.0, 0.8333, 0.2661], ["H", 1.0, 0.3333, 0.2661], ["O", 0.8483, 0.1633, 0.6613], ["Y", 0.3531, 0.132, 0.7497], ["O", 0.1641, 0.3301, 0.6614], ["Lu", 0.5232, 0.3576, 0.6869], ["O", 0.9247, 0.0218, 0.7771], ["Lu", 0.6797, 0.6681, 0.7419], ["O", 0.5326, 0.571, 0.8336], ["O", 0.3584, 0.7686, 0.838], ["O", 0.6823, 0.3311, 0.9594], ["O", 0.0323, 0.6353, 0.9027], ["O", 0.9856, 0.1379, 0.8372], ["O", 0.5941, 0.786, 0.7833], ["Y", 0.0802, 0.5387, 0.7613], ["O", 0.5184, 0.5109, 0.9615], ["O", 0.4886, 0.4958, 0.6604], ["O", 0.8394, 0.7552, 0.8408], ["Y", 0.8815, 0.6156, 0.8089], ["Y", 0.3118, 0.9709, 0.6816], ["O", 0.5136, 0.6379, 0.9076], ["O", 0.0772, 0.3306, 0.7679], ["O", 0.1499, 0.9485, 0.8919], ["Y", 0.1861, 0.6231, 0.8679], ["O", 0.3108, 0.6685, 0.6589], ["O", 0.6647, 0.8814, 0.8491], ["O", 0.4006, 0.0287, 0.8354], ["Y", 0.8442, 0.5019, 0.933], ["O", 0.1822, 0.4616, 0.9023], ["O", 0.6665, 0.3871, 0.8295], ["Lu", 0.186, 0.7086, 0.9369], ["O", 0.8462, 0.6624, 0.9608], ["O", 0.2905, 0.6901, 0.7772], ["O", 0.1566, 0.5082, 0.7195], ["O", 0.9761, 0.5084, 0.6619], ["Y", 0.3876, 0.6193, 0.8105], ["Lu", 0.475, 0.3803, 0.8135], ["Y", 0.6699, 0.1428, 0.6857], ["O", 0.3475, 0.2012, 0.9599], ["O", 0.013, 0.0104, 0.9601], ["Y", 0.1576, 0.2983, 0.8683], ["O", 0.3514, 0.4236, 0.7838], ["Lu", 0.8358, 0.9551, 0.6874], ["Y", 0.343, 0.4226, 0.9319], ["O", 0.0097, 0.0011, 0.6601], ["O", 0.5017, 0.9759, 0.9589], ["O", 0.6886, 0.1545, 0.8482], ["O", 0.8045, 0.6657, 0.6574], ["Y", 0.4748, 0.6693, 0.6793], ["O", 0.1832, 0.9746, 0.7196], ["Lu", 0.6343, 0.1525, 0.9333], ["Y", 0.8506, 0.997, 0.9325], ["Lu", 0.018, 0.8967, 0.7559], ["O", 0.8114, 0.7265, 0.7795], ["O", 0.5141, 0.1662, 0.7146], ["Y", 0.3202, 0.1156, 0.8695], ["O", 0.8452, 0.301, 0.7184], ["O", 0.4122, 0.9872, 0.775], ["O", 0.8249, 0.8254, 0.9026], ["Lu", 0.97, 0.7656, 0.8785], ["O", 0.6573, 0.9905, 0.9052], ["O", 0.0202, 0.5118, 0.9585], ["O", 0.0682, 0.7469, 0.7766], ["O", 0.2793, 0.2464, 0.901], ["Lu", 0.5854, 0.1577, 0.8066], ["O", 0.6939, 0.1214, 0.7724], ["O", 0.1847, 0.0659, 0.7812], ["O", 0.6555, 0.3128, 0.6612], ["O", 0.6896, 0.9824, 0.7187], ["Lu", 0.7806, 0.8692, 0.8082], ["O", 0.3318, 0.6602, 0.9587], ["Lu", 0.2924, 0.4429, 0.7403], ["O", 0.7285, 0.5406, 0.8958], ["O", 0.1802, 0.8678, 0.9594], ["Lu", 0.1214, 0.2049, 0.7991], ["Lu", 0.2551, 0.8409, 0.8049], ["O", 0.5141, 0.1573, 0.8931], ["Lu", 0.4972, 0.9415, 0.8659], ["O", 0.9979, 0.1484, 0.7115], ["Lu", 0.1666, 0.1696, 0.6858], ["Lu", 0.6888, 0.3308, 0.8728], ["Lu", 0.1891, 0.0459, 0.9362], ["Lu", 0.8166, 0.0834, 0.866], ["O", 0.3352, 0.298, 0.7187], ["O", 0.8293, 0.1648, 0.9574], ["O", 0.3445, 0.7974, 0.9001], ["Y", 0.9464, 0.6751, 0.6845], ["O", 0.4933, 0.9886, 0.6605], ["O", 0.8208, 0.3205, 0.906], ["O", 0.4799, 0.6396, 0.7275], ["O", 0.5306, 0.2825, 0.778], ["Y", 0.5305, 0.8958, 0.755], ["Lu", 0.0191, 0.3698, 0.6856], ["Lu", 0.0089, 0.3358, 0.9313], ["O", 0.1333, 0.8167, 0.6597], ["O", 0.3385, 0.1639, 0.6617], ["Lu", 0.6843, 0.6582, 0.9358], ["O", 0.2873, 0.2448, 0.8366], ["O", 0.9737, 0.1676, 0.9006], ["Y", 0.7058, 0.3382, 0.7463], ["O", 0.0651, 0.7004, 0.8403], ["O", 0.661, 0.8356, 0.6594], ["O", 0.1597, 0.3324, 0.9597], ["O", 0.8604, 0.8082, 0.7179], ["Lu", 0.4998, 0.8076, 0.9316], ["O", 0.1978, 0.4713, 0.8382], ["Lu", 0.6524, 0.6919, 0.869], ["O", 0.6764, 0.4931, 0.7214], ["O", 0.8678, 0.4587, 0.7772], ["O", 0.6759, 0.8268, 0.9589], ["Lu", 0.8814, 0.1569, 0.7484]]}, "definitions": "The barrier for holes is the channel's valence edge less the insulator's, and that for electrons is the insulator's conduction edge less the channel's. By our own rule, the glass's valence edge passes over one filled level for every 20 anions, which in oxides usually puts it 0.2 to 0.7 eV under the highest, and with nitrogen can put it further. Its conduction edge passes over up to as many empty levels that are spread over fewer than ten atoms.", "notes_on_the_results": {"caveats": ["Half or more of this design's stacks partly crystallised, so its mean barriers aren't those of a wholly amorphous insulator."]}, "run_times": ["r²SCAN and HSE06 on the channel's crystal (4 atoms): 11 s on 16 vCPUs (Intel Xeon).", "melt, quench and vibrations of the glass with PET-MAD, 6 runs (100 atoms): 1,246 to 2,812 s each on 4 vCPUs (AMD EPYC).", "r²SCAN relaxation of the glass in the DFT code, 6 runs (100 atoms): 221 to 1,727 s each on 16 vCPUs (AMD EPYC, Intel Xeon).", "levels of the glass in the DFT code, once with HSE06 and twice with dielectric-dependent PBE0, 6 runs (100 atoms): 574 to 1,264 s each on 16 vCPUs (Intel Xeon).", "melt and quench of the insulator on the channel with PET-MAD, 10 runs (277 atoms): 1,015 to 1,578 s each on 16 vCPUs (AMD EPYC).", "r²SCAN relaxation of the stack in the DFT code, 10 runs (367 atoms): 372 to 1,141 s each on 16 vCPUs (Intel Xeon)."]}